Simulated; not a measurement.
{"formula": "AgIn2Ga5", "space_group": "P2_1/m", "property": "plasma frequency and Fermi velocity", "method": {"name": "r²SCAN", "program": "The DFT code and BoltzTraP2 26.3.1", "known_error": "In our tests on 28 metals, its plasma frequencies missed the measured ones by 13% in the median and were mostly too high, most of all in the magnets Fe and FeSn, at 1.7 and 2.6 times the measured."}, "notes": ["BoltzTraP2 interpolated the bands from 4002 irreducible k-points. The sums over the Fermi surface are at 300 K, without spin–orbit coupling. The plasma frequency is Drude's, unscreened. All electrons are taken to have one mean free path λ, which isn't calculated. Correlations that make electrons heavier are left out."], "values": {"plasma_frequency_eV": 5.97, "rms_fermi_velocity_1e5_m_per_s": 8.41, "resistivity_times_mean_free_path_1e-16_ohm_m2": 12.8, "lowest_plasma_frequency_eV": 4.7, "highest_plasma_frequency_eV": 7.04, "resistivity_times_mean_free_path_along_best_axis_1e-16_ohm_m2": 9.78, "resistivity_times_mean_free_path_along_worst_axis_1e-16_ohm_m2": 17.8}, "structure": {"cell": {"a": 4.064, "b": 9.656, "c": 8.541, "beta": 103.25}, "sites": [["Ag", "2e", 0.4577, 0.25, 0.9202], ["In", "2a", 0, 0, 0], ["In", "2e", 0.8221, 0.25, 0.6459], ["Ga", "2e", 0.6199, 0.25, 0.2285], ["Ga", "4f", 0.2002, 0.1129, 0.3969], ["Ga", "4f", 0.3532, 0.0342, 0.7116]], "relaxed_in": "r²SCAN", "starting_structure": "a calculated one from the Alexandria database"}, "ground_state": {"method": "r²SCAN", "program": "dft", "energy_above_hull_meV_per_atom": 100, "magnetic_order": "none"}, "notes_on_the_results": {"notes": ["The plasma frequency is 7.04 eV at 2° from a, 5.93 along b and 4.70 at 2° from the normal to the ab plane, with a root mean square of 5.97. On their own k-mesh, these sums have 0.39 states per eV and atom at the Fermi level.", "The resistivity times λ is 9.78 × 10⁻¹⁶ Ω m² at 3° from a, 13.0 along b and 17.8 at 3° from the normal to the ab plane, with a harmonic mean of 12.8."]}, "run_times": {"this_property": ["r²SCAN single point with band energies, 13 runs (16 atoms, 144 k-points): from 17 s (bands at 78 k-points) to 2.0 min (bands at 1,000 k-points) on 16 vCPUs, summing to 13 min.", "BoltzTraP2, band interpolation and Boltzmann transport, 4 runs (16 atoms, 10 bands): from 6 s (78 irreducible k-points) to 17 s (1,414 irreducible k-points) on 4 vCPUs (AMD EPYC), summing to 42 s.", "BoltzTraP2, band interpolation and Boltzmann transport (16 atoms, 10 bands, 4,002 irreducible k-points): 49 s on 32 vCPUs (Intel Xeon).", "Together these used 3.9 vCPU-hours."]}}